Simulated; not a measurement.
{"material": "amorphous SiO₂/largely crystalline HfO₂ with an oxide layer of 75% Ti and 25% Ho", "family": "dipole layers between amorphous silica and largely crystalline hafnia", "design": {"dopant": "Ho", "codopant": "Ti", "share": 75}, "added_cations_1e14_per_cm2": {"Ho": 1.81, "Ti": 5.44}, "method": "Learned potentials made this structure. NEP89 quenched the two films, and PET-MAD relaxed them, and then, with every mass set to 25 u, melted the middle of the stack at 5000 K, held it at 3200 K for 4.5 ps, cooled it to 1400 K in 9 ps and then to 100 K, and relaxed it. r²SCAN in our DFT code at 500 eV (PAW, Γ point, dipole correction) then relaxed it for up to 12 steps, towards 0.12 eV/Å. Atoms tagged 0 stayed where the potentials put them, and those tagged 2 moved as one body. The undoped stacks' and crystalline oxides' values were calculated beforehand in our DFT code, with the same PAW files. A threshold shift is the vacuum step of a blank, which is the same stack with a layer of HfO₂, less this stack's. The learned potential is poor for open 4f shells, so it melted Y in place of Ho, and only the DFT relaxation tells the two apart. There Ho is trivalent, with its 4f electrons held in the core, so their levels are left out of the gap.", "check_against_measurements": "This method missed its check: for six elements, differences between mean shifts were 0.32 V off, where 0.25 was allowed and predicting no change gives 0.44. That supports a large change's direction, and not its size. The other quantities are unchecked. No measured shift was compared for Ho. Measured with Ti alone, in other stacks: about +0.25 V for 1 nm of its oxide (Maeng et al., Applied Physics Letters 96, 082905, 2010).", "limits": "There is no silicon channel, gate metal or fixed charge, and the layer was put at the interface by hand. The potentials have no explicit long-range electrostatics. PET-MAD's energies favour large dipoles more than r²SCAN's do, so it probably exaggerates differences between layers. The slab's free faces can set its gap. The melt's height is fixed by an assumed volume for each oxide, which the added thickness mostly repeats.", "note": "This is one small glass. Its step scatters from glass to glass by 0.6 to 1.2 V, depending on the layer, so only the mean of many is a prediction. A state's shares are as our DFT code divides it among the atoms, and another division would give other shares.", "caution": "Some of these results are doubtful; see the notes after them.", "zero_of_the_shifts": "The blank only adds HfO₂ to HfO₂, which should shift nothing, yet its vacuum step lies 0.26 ± 0.05 V from that of the stack with no layer, for an unknown cause. So the zero of these shifts is unsure by about that much, and those from the blank were mostly more negative than the measured ones. This layer's mean shift is negative from the blank and positive from the stack with no layer, so the calculation doesn't show which way it moves a threshold.", "threshold_shift_of_all_cells_V": {"mean": -0.212, "standard_error": 0.063, "cells": 127, "mean_from_the_stack_with_no_layer": 0.057}, "r2SCAN": {"vacuum_step_hafnia_less_silica_eV": -0.727, "slab_gap_eV": 2.741, "highest_filled_state_shares": {"O": 0.95, "Si": 0.0, "Hf": 0.04, "Ho": 0.0, "Ti": 0.0}, "lowest_empty_state_shares": {"O": 0.21, "Si": 0.01, "Hf": 0.01, "Ho": 0.0, "Ti": 0.76}, "threshold_shift_V": -0.962, "largest_force_left_eV_per_angstrom": 0.781, "dopants": {"Ho": {"effective_coordination_number": 5.8, "oxygen_bond_angstrom": 2.252, "share_of_its_oxygens_on_Si": 0.23, "share_of_its_oxygens_on_Hf": 0.77}, "Ti": {"effective_coordination_number": 4.04, "oxygen_bond_angstrom": 1.846, "share_of_its_oxygens_on_Si": 0.3, "share_of_its_oxygens_on_Hf": 0.65}}, "Si_O_Si_bridges": 41, "oxygens_on_one_Si": 14, "O_O_bonds": 0}, "structure_from_the_learned_potentials": {"cell_angstrom": [10.5, 10.5, 29.0], "elements": "O O O O O O O O O Si O O Si Si O Si Si Si O O O O O O O Si O O O O O Si O O O O O O O O O O Si Si Si O Si O O O Si O O O Si Si O O Si Si Si O Si O Si Si O O Si O Si Si O Hf O O O O O O O Hf Hf O O O Hf Hf O Hf O O O Hf Hf O Hf O O O Hf O O O O O O Hf O O O O Hf O O Hf O Hf Hf O O O O Hf O Hf O O O O O Hf O Hf Hf O Hf Hf O Hf O Hf O O O Ho O O O O Ti O Ti O O O O Ti O O Ti O O Ho Ti Ti O", "tags": "10010001001010111010110111011000110111100011001000000010111011111011000022212112122111212112221111111212121121222111112212211211122222122122212211111111111111111111111", "positions_angstrom": [[4.454, 2.146, 9.398], [7.977, 2.748, 6.871], [0.426, 9.484, 7.453], [5.485, 5.479, 11.095], [2.584, 2.646, 5.743], [4.185, 0.449, 6.205], [9.515, 9.741, 5.267], [10.191, 9.9, 14.108], [2.039, 4.202, 7.77], [7.746, 1.691, 8.066], [8.202, 0.621, 12.915], [6.371, 1.012, 7.61], [2.874, 1.663, 9.325], [0.568, 9.525, 5.827], [5.736, 4.718, 13.694], [5.466, 5.615, 9.471], [2.287, 5.519, 13.035], [9.56, 9.828, 8.241], [5.938, 7.051, 9.01], [1.297, 8.131, 5.329], [8.472, 6.585, 10.015], [6.999, 8.938, 10.189], [8.597, 4.931, 5.629], [7.849, 4.756, 12.167], [7.248, 2.066, 9.591], [1.477, 4.114, 10.788], [0.085, 3.268, 6.242], [5.51, 0.558, 11.138], [1.956, 2.79, 9.999], [8.351, 9.051, 7.486], [9.152, 0.88, 8.071], [5.559, 10.349, 6.863], [6.172, 4.0, 18.236], [8.85, 8.624, 12.007], [2.138, 6.81, 7.505], [10.452, 3.996, 11.194], [9.588, 9.087, 9.662], [7.476, 2.828, 14.376], [1.693, 5.509, 9.923], [9.245, 4.48, 8.213], [2.243, 1.184, 7.896], [7.773, 6.522, 7.581], [8.453, 8.207, 10.451], [3.613, 8.078, 11.899], [9.147, 3.828, 6.705], [1.614, 5.299, 5.447], [6.284, 4.484, 12.127], [8.038, 7.598, 5.244], [1.598, 0.23, 5.494], [6.657, 4.666, 8.84], [1.607, 3.85, 6.251], [4.051, 5.562, 8.763], [10.165, 6.702, 6.609], [6.602, 9.758, 5.723], [5.797, 1.964, 10.348], [1.216, 6.734, 6.17], [2.53, 4.246, 12.05], [3.502, 6.632, 12.68], [5.6, 8.526, 9.451], [2.69, 1.112, 6.326], [6.4, 3.905, 15.02], [0.829, 6.084, 12.753], [9.421, 10.032, 12.689], [0.018, 0.242, 11.707], [7.406, 1.212, 14.195], [8.066, 5.465, 8.761], [3.059, 0.738, 12.869], [5.835, 0.799, 14.06], [8.619, 6.443, 6.208], [5.19, 9.317, 8.094], [2.451, 5.576, 8.518], [8.099, 9.102, 5.874], [5.538, 3.907, 21.939], [4.069, 7.408, 23.326], [2.773, 2.161, 23.701], [2.275, 7.345, 17.838], [5.215, 9.157, 23.752], [2.593, 2.239, 15.587], [9.072, 4.653, 18.51], [8.068, 3.909, 21.749], [9.506, 10.47, 18.021], [6.655, 5.657, 22.23], [1.404, 2.16, 22.226], [4.147, 2.199, 19.362], [1.889, 5.658, 20.109], [9.969, 7.419, 18.323], [1.406, 9.159, 22.224], [10.055, 10.393, 16.056], [10.466, 2.157, 23.753], [8.4, 6.636, 15.984], [9.093, 2.227, 19.335], [2.774, 9.162, 23.699], [2.772, 5.664, 23.7], [4.068, 0.407, 23.329], [10.438, 3.242, 18.222], [4.347, 5.828, 19.279], [3.14, 3.93, 19.618], [5.271, 3.024, 15.781], [4.072, 9.03, 18.884], [5.031, 9.025, 16.0], [7.629, 3.754, 19.585], [2.818, 7.409, 21.742], [9.394, 9.246, 20.084], [5.213, 5.657, 23.752], [7.927, 0.428, 15.528], [8.023, 5.66, 23.705], [6.701, 1.879, 20.106], [5.061, 0.372, 19.233], [0.288, 3.91, 21.94], [1.54, 8.872, 20.013], [0.289, 7.41, 21.939], [10.467, 9.159, 23.752], [9.319, 7.409, 23.332], [10.488, 2.048, 16.459], [6.936, 7.263, 17.703], [2.569, 5.848, 16.484], [2.903, 7.639, 15.47], [9.73, 4.833, 12.886], [4.067, 3.907, 23.33], [8.069, 0.409, 21.747], [7.095, 5.016, 15.956], [8.025, 2.161, 23.706], [8.07, 7.408, 21.747], [6.956, 9.293, 16.442], [3.198, 4.029, 17.554], [6.656, 2.159, 22.232], [1.241, 9.718, 16.982], [4.009, 0.612, 17.363], [1.394, 2.947, 19.515], [2.818, 0.41, 21.743], [5.54, 0.409, 21.939], [9.321, 0.408, 23.33], [0.29, 0.409, 21.935], [1.404, 5.661, 22.226], [3.202, 9.089, 16.96], [5.215, 2.158, 23.756], [6.656, 9.159, 22.229], [8.201, 0.344, 19.579], [5.542, 7.408, 21.938], [9.318, 3.908, 23.333], [8.024, 9.162, 23.704], [2.973, 7.359, 19.714], [2.816, 3.909, 21.745], [10.466, 5.659, 23.754], [0.827, 4.548, 16.691], [4.926, 7.196, 14.643], [8.93, 8.652, 16.268], [2.138, 8.713, 11.896], [9.406, 5.894, 14.586], [6.683, 9.383, 20.138], [4.772, 0.218, 12.751], [0.086, 3.33, 13.908], [5.742, 5.714, 18.035], [6.939, 5.646, 20.081], [2.645, 0.318, 10.2], [5.857, 3.007, 11.598], [6.681, 0.122, 18.013], [3.892, 2.415, 16.804], [2.488, 5.031, 14.592], [4.619, 5.989, 16.553], [0.164, 8.977, 18.732], [4.624, 8.851, 12.958], [4.322, 8.31, 10.468], [8.166, 7.44, 19.574], [1.8, 10.48, 11.726], [1.036, 3.228, 15.381], [7.008, 7.676, 15.003]]}, "structure_after_r2SCAN": {"cell_angstrom": [10.5, 10.5, 29.0], "elements": "O O O O O O O O O Si O O Si Si O Si Si Si O O O O O O O Si O O O O O Si O O O O O O O O O O Si Si Si O Si O O O Si O O O Si Si O O Si Si Si O Si O Si Si O O Si O Si Si O Hf O O O O O O O Hf Hf O O O Hf Hf O Hf O O O Hf Hf O Hf O O O Hf O O O O O O Hf O O O O Hf O O Hf O Hf Hf O O O O Hf O Hf O O O O O Hf O Hf Hf O Hf Hf O Hf O Hf O O O Ho O O O O Ti O Ti O O O O Ti O O Ti O O Ho Ti Ti O", "tags": "10010001001010111010110111011000110111100011001000000010111011111011000022212112122111212112221111111212121121222111112212211211122222122122212211111111111111111111111", "positions_angstrom": [[4.438, 2.076, 9.409], [7.977, 2.748, 6.871], [0.426, 9.484, 7.453], [5.448, 5.525, 11.07], [2.584, 2.646, 5.743], [4.185, 0.449, 6.205], [9.515, 9.741, 5.267], [10.204, 9.82, 14.07], [2.039, 4.202, 7.77], [7.746, 1.691, 8.066], [8.244, 0.596, 12.86], [6.371, 1.012, 7.61], [2.844, 1.644, 9.339], [0.568, 9.525, 5.827], [5.568, 4.701, 13.628], [5.467, 5.621, 9.449], [2.175, 5.419, 13.03], [9.56, 9.828, 8.241], [5.934, 7.044, 8.95], [1.297, 8.131, 5.329], [8.464, 6.576, 10.01], [6.968, 8.905, 10.198], [8.597, 4.931, 5.629], [7.759, 4.81, 12.173], [7.227, 2.036, 9.597], [1.374, 4.091, 10.746], [0.085, 3.268, 6.242], [5.542, 0.545, 11.225], [1.909, 2.781, 9.956], [8.351, 9.051, 7.486], [9.152, 0.88, 8.071], [5.559, 10.349, 6.863], [6.037, 3.539, 18.054], [8.84, 8.597, 11.993], [2.138, 6.81, 7.505], [10.366, 3.952, 11.2], [9.569, 9.083, 9.658], [7.245, 2.77, 14.126], [1.635, 5.492, 9.896], [9.245, 4.48, 8.213], [2.243, 1.184, 7.896], [7.773, 6.522, 7.581], [8.439, 8.192, 10.442], [3.584, 7.942, 11.85], [9.147, 3.828, 6.705], [1.614, 5.299, 5.447], [6.208, 4.504, 12.098], [8.038, 7.598, 5.244], [1.598, 0.23, 5.494], [6.657, 4.666, 8.84], [1.607, 3.85, 6.251], [4.051, 5.562, 8.763], [10.165, 6.702, 6.609], [6.602, 9.758, 5.723], [5.778, 1.933, 10.366], [1.216, 6.734, 6.17], [2.427, 4.192, 12.001], [3.404, 6.518, 12.66], [5.584, 8.497, 9.435], [2.69, 1.112, 6.326], [6.213, 3.801, 14.913], [0.726, 6.027, 12.798], [9.452, 9.987, 12.656], [0.061, 0.203, 11.692], [7.46, 1.179, 14.138], [8.066, 5.465, 8.761], [3.151, 0.54, 12.949], [6.013, 0.325, 14.214], [8.619, 6.443, 6.208], [5.19, 9.317, 8.094], [2.451, 5.576, 8.518], [8.099, 9.102, 5.874], [5.295, 3.456, 21.804], [3.826, 6.956, 23.191], [2.53, 1.709, 23.566], [2.035, 7.054, 17.753], [4.972, 8.706, 23.617], [2.441, 1.981, 15.441], [8.952, 4.413, 18.716], [7.825, 3.458, 21.614], [9.516, 10.139, 18.036], [6.412, 5.206, 22.095], [1.161, 1.709, 22.091], [3.972, 1.822, 19.327], [1.671, 5.253, 19.954], [9.619, 7.083, 17.851], [1.162, 8.708, 22.089], [9.984, 10.254, 16.021], [10.223, 1.706, 23.618], [8.207, 6.643, 16.012], [8.857, 1.843, 19.102], [2.531, 8.711, 23.564], [2.529, 5.212, 23.565], [3.825, -0.044, 23.194], [10.268, 3.002, 18.218], [4.135, 5.438, 19.13], [2.971, 3.543, 19.519], [5.098, 2.82, 15.562], [3.853, 8.712, 18.796], [4.805, 8.827, 15.86], [7.414, 3.322, 19.478], [2.575, 6.958, 21.607], [9.172, 8.7, 19.898], [4.97, 5.205, 23.617], [8.072, 0.648, 15.531], [7.78, 5.209, 23.57], [6.505, 1.413, 19.969], [4.914, 0.024, 19.083], [0.045, 3.459, 21.805], [1.286, 8.424, 19.892], [0.046, 6.958, 21.804], [10.224, 8.708, 23.617], [9.076, 6.958, 23.197], [10.388, 1.826, 16.455], [6.796, 6.702, 17.67], [2.406, 5.57, 16.426], [2.744, 7.35, 15.404], [9.631, 4.794, 12.912], [3.824, 3.455, 23.195], [7.826, -0.042, 21.612], [6.905, 4.864, 15.888], [7.782, 1.71, 23.572], [7.827, 6.957, 21.612], [6.714, 9.479, 15.937], [3.059, 3.675, 17.446], [6.413, 1.708, 22.097], [1.115, 9.433, 16.866], [3.897, 0.346, 17.231], [1.224, 2.532, 19.422], [2.575, -0.042, 21.608], [5.297, -0.042, 21.804], [9.078, -0.044, 23.195], [0.047, -0.042, 21.8], [1.161, 5.209, 22.091], [3.03, 8.804, 16.876], [4.972, 1.707, 23.621], [6.413, 8.707, 22.094], [8.029, -0.121, 19.452], [5.299, 6.957, 21.803], [9.075, 3.457, 23.198], [7.781, 8.71, 23.569], [2.804, 6.964, 19.597], [2.573, 3.458, 21.61], [10.223, 5.208, 23.619], [0.685, 4.291, 16.674], [4.792, 6.951, 14.637], [8.604, 8.72, 16.095], [2.132, 8.632, 11.846], [9.233, 5.753, 14.66], [6.494, 8.972, 19.969], [4.831, 0.008, 12.794], [-0.105, 3.196, 13.904], [5.594, 5.278, 17.889], [6.65, 5.182, 19.984], [2.642, 0.311, 10.238], [5.802, 3.035, 11.549], [6.563, -0.214, 17.816], [3.756, 2.141, 16.638], [2.352, 4.805, 14.538], [4.437, 5.695, 16.455], [-0.032, 8.548, 18.556], [4.639, 8.667, 12.896], [4.284, 8.239, 10.419], [8.028, 6.859, 19.43], [1.834, 10.402, 11.764], [0.88, 3.0, 15.354], [6.813, 7.618, 14.926]]}, "notes_on_the_results": {"known_limit": "Where our DFT code holds a lanthanide's 4f shell in the core, it uses pslibrary's PAW files with an added f projector. That projector was set by agreement with VASP, so a repeat in VASP isn't wholly independent. "}, "run_times": ["melt and quench of 2 cells with the learned potential PET-MAD, 64 runs (167 atoms): 1,998 to 6,622 s each on 4 vCPUs (AMD EPYC, Intel Xeon).", "r²SCAN relaxation in our DFT code, 128 runs (167 atoms): 124 to 1,223 s each on 16 vCPUs (AMD EPYC, Intel Xeon).", "HSE06 single point in our DFT code, 4 runs (167 atoms): 518 to 1,206 s each on 16 vCPUs (AMD EPYC, Intel Xeon)."]}